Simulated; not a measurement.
{"formula": "V5Mo5Cr2", "space_group": "C2/m", "property": "Bader charges", "method": {"name": "r²SCAN, with Bader's analysis of the density", "program": "our DFT code", "known_error": "In our tests on over 100 crystals, our DFT code's and VASP's mean charges of an element differed by 0.01 e in the median, and by about 0.3 e at most, in perchlorates, where our DFT code's match a calculation with all the electrons."}, "notes": ["Sites are numbered by element in the order of the structure's list, and are given only where an element's atoms differ by 0.05 e or more.", "A Bader charge is not an oxidation state: in a salt it's usually smaller, and in an alloy it also counts how the atoms share the space.", "Our own script averages the atoms' charges, and gives any maximum of the density on a bond between two like atoms of a non-metal or metalloid to those atoms.", "Electrons between the atoms, as in an electride, count as an atom's unless the density has a maximum there.", "The remaining notes are on the crystal's structure and ground state.", "r²SCAN puts the magnetic metals Cr, Fe and Co too low in energy beside many of their compounds, so one that has been made can seem unstable, most of all where that element is among its competing phases.", "r²SCAN can give a metal moments that are too large, or that the real one lacks, and can choose the wrong order."], "structure": {"cell": {"a": 9.112, "b": 4.263, "c": 9.143, "beta": 109.75}, "sites": [["V", "2a", 0, 0, 0], ["V", "4i", 0.1625, 0, 0.5021], ["V", "4i", 0.2537, 0, 0.2546], ["Mo", "2d", 0, 0.5, 0.5], ["Mo", "4i", 0.3312, 0, 0.9986], ["Mo", "4i", 0.4144, 0, 0.7475], ["Cr", "4i", 0.0799, 0, 0.7494]], "relaxed_in": "r²SCAN", "starting_structure": "a calculated one from the Alexandria database"}, "values": {"mean_charges_e": {"V": 0.57, "Mo": -0.53, "Cr": -0.08}, "charges_of_unlike_sites_e": {"V1": 0.63, "V2": 0.53, "V3": 0.57, "Mo1": -0.71, "Mo2": -0.42, "Mo3": -0.57}, "mean_basin_volumes_Å3": {"V": 11.2, "Mo": 17.1, "Cr": 12.9}}, "ground_state": {"method": "r²SCAN", "program": "our DFT code", "energy_above_hull_meV_per_atom": 70, "magnetic_order": "antiferromagnetic"}, "run_times": {"this_property": ["Our DFT code, r²SCAN single point with Bader charges (24 atoms, 300 k-points, spin-polarised): 3.2 min on 16 vCPUs (AMD EPYC)."]}}